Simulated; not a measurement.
{"formula": "SrZnOS", "space_group": "Pbca", "property": "band gap", "method": {"name": "HSE06, without phonons or spin–orbit coupling, but for the values that name the coupling", "program": "dft", "known_error": "In our tests on 150 semiconductors to which it gave 1 to 4 eV, HSE06 missed the measured gap by 0.3 eV on average, and was up to about 1 eV too narrow in ionic ones."}, "values": {"band_gap_eV": 3.78, "gap_type": "direct", "valence_top_at": "Γ", "conduction_bottom_at": "Γ", "least_direct_gap_eV": 3.78, "band_gap_with_spin_orbit_eV": 3.77}, "structure": {"cell": {"a": 5.968, "b": 7.808, "c": 13.395}, "sites": [["Sr", "8c", 0.2485, 0.1248, 0.098], ["Zn", "8c", 0.1747, 0.6248, 0.8169], ["O", "8c", 0.1548, 0.1249, 0.6954], ["S", "8c", 0.2493, 0.1254, 0.4169]], "relaxed_in": "r²SCAN", "starting_structure": "a calculated one from the Open Quantum Materials Database"}, "ground_state": {"method": "r²SCAN", "program": "dft", "energy_above_hull_meV_per_atom": 9, "band_gap_eV": 3.07, "magnetic_order": "none"}, "notes_on_the_results": {"notes": ["The gap with spin–orbit coupling is HSE06's, less the 0.01 eV that the coupling takes from the gap in r²SCAN on this structure.", "The remaining notes are on the crystal's structure and ground state.", "The crystal lies 9 meV per atom above another structure of this formula, one from OQMD in space group P6_3mc."]}, "run_times": {"this_property": ["HSE06 single point with band energies (32 atoms, 18 k-points, bands at 4 k-points): 82 s on 32 vCPUs (Intel Xeon).", "r²SCAN+SOC single point with band energies (32 atoms, 18 k-points, with a search for the band edges over many further k-points): 87 s on 16 vCPUs (Intel Xeon).", "Together these used 67 vCPU-minutes.", "Of these, the runs added for a study of the band edges with spin–orbit coupling (methods run: r²SCAN+SOC) used 23 vCPU-minutes.", "A calculation may also rest on runs that weren't added for it."]}}